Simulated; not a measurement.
{"formula": "K2B10O14(OH)4·H2O", "space_group": "P-1", "property": "band gap", "method": {"name": "HSE06, without phonons or spin–orbit coupling, but for the values that name the coupling", "program": "dft"}, "notes": ["HSE06's band edges were sought on its k-mesh, at points where the ground state's bands lie at or near their edges, and where its own levels pointed to a narrower gap. So a place that symmetry doesn't fix is usually taken from those bands, and is only rough.", "Coordinates of k are in the reciprocal axes of the conventional cell."], "structure": {"cell": {"a": 7.57, "b": 9.22, "c": 11.737, "alpha": 99, "beta": 106.55, "gamma": 91.22}, "sites": [["K", "2i", 0.021, 0.4549, 0.2412], ["K", "2i", 0.4331, 0.247, 0.7121], ["H", "2i", 0.056, 0.8058, 0.6046], ["H", "2i", 0.082, 0.9335, 0.788], ["H", "2i", 0.127, 0.3826, 0.4948], ["H", "2i", 0.2245, 0.8131, 0.788], ["H", "2i", 0.2426, 0.1135, 0.1355], ["H", "2i", 0.3607, 0.919, 0.0345], ["B", "2i", 0.0755, 0.8333, 0.4407], ["B", "2i", 0.0846, 0.1464, 0.9744], ["B", "2i", 0.0953, 0.8326, 0.2349], ["B", "2i", 0.1285, 0.6671, 0.0559], ["B", "2i", 0.2738, 0.0154, 0.4083], ["B", "2i", 0.3152, 0.5565, 0.5553], ["B", "2i", 0.3211, 0.4516, 0.0542], ["B", "2i", 0.4575, 0.2444, 0.4047], ["B", "2i", 0.4921, 0.7469, 0.9766], ["B", "2i", 0.4969, 0.6484, 0.767], ["O", "2i", 0.001, 0.738, 0.9773], ["O", "2i", 0.0132, 0.7803, 0.3209], ["O", "2i", 0.0135, 0.7627, 0.5167], ["O", "2i", 0.048, 0.105, 0.8542], ["O", "2i", 0.0989, 0.8361, 0.7466], ["O", "2i", 0.1712, 0.7065, 0.176], ["O", "2i", 0.1967, 0.456, 0.469], ["O", "2i", 0.1975, 0.9571, 0.4867], ["O", "2i", 0.2012, 0.5493, 1.0008], ["O", "2i", 0.2123, 0.0745, 0.0496], ["O", "2i", 0.2451, 0.9475, 0.2936], ["O", "2i", 0.3444, 0.558, 0.6754], ["O", "2i", 0.3723, 0.4518, 0.1737], ["O", "2i", 0.3821, 0.3517, 0.9755], ["O", "2i", 0.3841, 0.1433, 0.4566], ["O", "2i", 0.4061, 0.2514, 0.2856], ["O", "2i", 0.408, 0.6577, 0.5134], ["O", "2i", 0.4227, 0.7392, 0.8559], ["O", "2i", 0.4435, 0.8436, 0.0609]], "relaxed_in": "r²SCAN", "starting_structure": "a measured one from the Crystallography Open Database"}, "values": {"band_gap_eV": 7.74, "gap_type": "indirect", "valence_top_at": "near k = (0.33, 0.08, −0.28)", "conduction_bottom_at": "Γ", "least_direct_gap_eV": 7.78, "least_direct_gap_at": "Γ", "band_gap_with_spin_orbit_eV": 7.74}, "ground_state": {"method": "r²SCAN", "program": "dft", "energy_above_hull_meV_per_atom": 0, "band_gap_eV": 6.61, "magnetic_order": "none"}, "notes_on_the_results": {"notes": ["At their nearest, the two edges' k-points lie 0.29 Å⁻¹ apart.", "Spin–orbit coupling doesn't change the gap in r²SCAN on this structure, and so is taken not to change HSE06's."], "on_the_method": {"known_error": "In our tests on 19 crystals other than halides to which it gave over 6 eV, HSE06 missed the measured gap, mostly an edge of absorption, by 0.65 eV on average, and was usually too narrow."}}, "run_times": {"this_property": ["HSE06 single point with band energies (74 atoms, 12 k-points, bands at 7 k-points): 38 s on 32 vCPUs (AMD EPYC).", "r²SCAN+SOC single point with band energies (74 atoms, 12 k-points, with a search for the band edges over many further k-points): 47 s on 16 vCPUs (AMD EPYC).", "Together these used 33 vCPU-minutes.", "Of these, the runs added for a study of the band edges with spin–orbit coupling (methods run: r²SCAN+SOC) used 13 vCPU-minutes.", "A calculation may also rest on runs that weren't added for it."]}}